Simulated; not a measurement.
{"formula": "Bi2MgCrO6", "space_group": "P-1", "property": "lattice thermal conductivity", "of": {"temperature_K": 300}, "method": {"name": "harmonic phonons by finite displacements in r²SCAN+U", "program": "Our DFT code for the forces and phonopy 4.13 for the interpolation, with our own scripts for the force constants and sums", "known_error": "In our tests of r²SCAN, 11 of 136 crystals with a measured structure had an imaginary mode, and in 7 crystals whose lowest mode was at 20i to 73i cm⁻¹, VASP's lay within 9 cm⁻¹ of it."}, "notes": ["The electrons are smeared by 0.15 eV, which weakens any anomaly that comes from the Fermi surface.", "r²SCAN can invent an imaginary mode in a magnetic metal: in our test it gave a stable ferromagnet (hcp Co) a large one, in two programs.", "The k-points can move a metal's low modes far: in our tests a denser mesh raised one by half in one metal, and made a large imaginary one real in another.", "Wavevectors q are in the reciprocal axes of the conventional cell.", "The vibrations are calculated without spin–orbit coupling, which can shift them with such heavy atoms.", "The remaining notes are on the crystal's structure and ground state.", "r²SCAN+U can choose the wrong magnetic order, or give one to a crystal that really has none.", "With a U, an order of the d orbitals can distort a crystal far more than it really does."], "caution": "Some of these results are doubtful; see the notes after them.", "structure": {"cell": {"a": 5.43, "b": 5.458, "c": 5.502, "alpha": 60.74, "beta": 89.56, "gamma": 60.27}, "sites": [["Bi", "2i", 0.2213, 0.5222, 0.7178], ["Mg", "1a", 0, 0, 0], ["Cr", "1f", 0.5, 0, 0.5], ["O", "2i", 0.199, 0.4909, 0.3122], ["O", "2i", 0.1994, 0.9964, 0.3195], ["O", "2i", 0.352, 0.9278, 0.819]], "relaxed_in": "r²SCAN+U (U = 1 eV on Cr)", "starting_structure": "a calculated one from the Alexandria database"}, "values": {"conductivity_W_per_m_K": null}, "ground_state": {"method": "r²SCAN+U", "program": "our DFT code", "energy_above_hull_meV_per_atom": 89, "magnetic_order": "ferromagnetic", "kind_of_order_is_decided_in_this_method": false}, "notes_on_the_results": {"notes": ["No conductivity was calculated, since the Boltzmann equation needs every phonon to be real.", "The imaginary modes weren't calculated again with more k-points, although too few can make one where the bands are steep.", "There are imaginary modes at 6 of the 8 wavevectors that were calculated. The lowest calculated mode is 80i cm⁻¹ at q = (0, 0, 1/2). It has 55% of its kinetic energy on Bi and 39% on O, and moves the atoms mostly along b. O moves furthest. So the crystal, as calculated, would distort at 0 K, unless zero-point motion prevents it. Heat can make such a structure stable, which harmonic phonons can't show.", "Its d or f orbitals are ordered, and how its modes split depends on which of their states the search found.", "The remaining notes are on the crystal's structure and ground state.", "The crystal's relaxation began in space group C2/m with 10 atoms in the primitive cell, and didn't keep that symmetry.", "The magnetic order is undecided, since the lowest states are too close to rank with confidence.", "The crystal comes out as a metal with its U, which suits insulators: a U favours moments, and an order of charges or orbitals that would open a gap can be missed.", "Spin–orbit coupling takes the ground state's density of states at the Fermi level from 0.07 to 0.09 per eV per atom."]}, "run_times": {"this_property": ["Our DFT code, r²SCAN+U single point, 151 runs (spin-polarised): from 42 s (20 atoms, 256 k-points) to 9.2 min (40 atoms, 128 k-points) on 16 vCPUs, summing to 7.6 h.", "phonopy, phonon spectrum and thermal properties from given force constants (10 atoms): 2 s on 4 vCPUs (AMD EPYC).", "phonopy, phonon density of states from given force constants (10 atoms): 2 s on 4 vCPUs (AMD EPYC).", "Together these used 122 vCPU-hours."]}}